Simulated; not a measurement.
{"formula": "KCdVBr6", "space_group": "C2/c", "property": "relaxed structure and formation energy", "method": {"name": "r²SCAN+U+rVV10 (U = 1 eV on V)", "program": "dft", "known_error": "On oxides and halides with a U in our tests, it missed measured formation enthalpies by 0.03 eV per atom and volumes by 2% on average. Its competing phases and elements may have used any of our builds. Put on one zero, their energies agreed within 0.13 meV per atom in nine of ten, but about one magnetic run in fifty ended in another state."}, "notes": ["A learned potential took the relaxation's first steps, and DFT finished it. No distortion of lower symmetry was looked for, except any that an order of spins or orbitals brings, so the crystal may be unstable against one.", "The hull is built from a list of measured and predicted phases of these elements, in the same method. Most of those were relaxed by a learned potential and then loosely by DFT, which in a few left the potential's cell as it was.", "The energies of the metals with a U, and of O₂, F₂ and Cl₂, each have a shift that is fitted to measured formation enthalpies.", "A label such as Br1 counts that element's sites, in the structure's order.", "The formation energy is relative to bcc K, hcp Cd, V's fitted energy and solid Br₂.", "Our list of phases has no other structure of this formula, so none was compared.", "Its gap is called direct or indirect in the zone of the magnetic cell, which is twice as large as the crystal's primitive cell and folds its bands.", "In our tests on five chlorides and bromides, the gap in r²SCAN with a U was up to 1.5 eV too narrow.", "r²SCAN+U+rVV10 can choose the wrong magnetic order, or give one to a crystal that really has none.", "With a U, an order of the d orbitals can distort a crystal far more than it really does."], "caution": "Some of these results are doubtful; see the notes after them.", "structure": {"cell": {"a": 6.912, "b": 11.993, "c": 13.746, "beta": 90.55}, "sites": [["K", "4a", 0, 0, 0], ["Cd", "4e", 0, 0.3336, 0.25], ["V", "4e", 0, 0.668, 0.25], ["Br", "8f", 0.1236, 0.4887, 0.8616], ["Br", "8f", 0.1685, 0.1916, 0.8604], ["Br", "8f", 0.201, 0.1788, 0.3591]], "relaxed_in": "r²SCAN+U+rVV10 (U = 1 eV on V)", "before_relaxation": {"source": "a calculated one from the Alexandria database", "space_group": "P-31c", "cell": {"a": 7.023, "c": 14.414}, "sites": [["K", "2b", 0, 0, 0], ["Cd", "2c", "1/3", "2/3", 0.25], ["V", "2d", "2/3", "1/3", 0.25], ["Br", "12i", 0.0268, 0.3845, 0.6455]]}}, "values": {"formation_energy_eV_per_atom": -1.232, "energy_above_hull_meV_per_atom": 37, "band_gap_eV": 1.48, "gap_is_direct": true, "least_direct_gap_eV": 1.48, "density_g_per_cm3": 3.97, "volume_Å3_per_atom": 31.65, "magnetic_order": "antiferromagnetic", "kind_of_order_is_decided_in_this_method": false, "net_moment_μB_per_formula_unit": 0.0, "dimensions_of_bonding": 3, "is_polar": false, "nearest_neighbours_Å": {"V–Br": 2.54, "Cd–Br": 2.75, "K–Br": 3.21}, "neighbours": {"K": "6 Br (4 at 3.21 and 2 at 3.22 Å) [KBr₆ octahedron]", "Cd": "6 Br (2 at 2.75, 2 at 2.76 and 2 at 2.78 Å) [CdBr₆ octahedron, angles 79 to 98°]", "V": "6 Br (2 at 2.54 and 4 at 2.57 Å) [VBr₆ octahedron, angles 86 to 97°]", "Br1": "1 V at 2.57 Å, 1 Cd at 2.76 Å (V–Br–Cd 98°) and 1 K at 3.21 Å", "Br2": "1 V at 2.54 Å, 1 Cd at 2.78 Å (V–Br–Cd 97°) and 1 K at 3.22 Å", "Br3": "1 V at 2.57 Å, 1 Cd at 2.75 Å (V–Br–Cd 97°) and 1 K at 3.21 Å"}, "shortest_distances_of_other_pairs_Å": {"Cd–V": 3.99}, "lowest_mixture_of_other_formulas": [{"formula": "KCdBr3", "space_group": "Pnma", "share_of_atoms": 0.556, "formation_energy_eV_per_atom": -1.446, "structure_is_by_analogy": true}, {"formula": "VBr3", "space_group": "P-1", "share_of_atoms": 0.444, "formation_energy_eV_per_atom": -1.048, "structure_is_by_analogy": true}], "energy_above_that_mixture_meV_per_atom": 37}, "notes_on_the_results": {"notes": ["The lowest orders that were compared lie within 1 meV per magnetic atom of each other, so in this method the crystal would order only below about 10 K, if at all, unless other pairs of spins couple more strongly.", "The crystal's relaxation began in space group P-31c with 18 atoms in the primitive cell, and didn't keep that symmetry.", "Through its 6 Br, Cd shares edges with 3 V. Through its 6 Br, V shares edges with 3 Cd. That count leaves out K.", "The magnetic order is undecided, since the lowest states are too close to rank with confidence.", "The gap depends on the order: in r²SCAN+U+rVV10 and on the same k-points, another state, with a net moment of 2.0 μB per formula unit, has a gap that is 0.11 eV narrower.", "Occupations of the d shells' natural orbitals, out of 1 for each spin, with U = 1 eV on V: V, majority 0.99 × 2, 0.32, 0.30, 0.14 and minority 0.24, 0.23, 0.08, 0.06 × 2.", "The electrons with a U may settle in several states, and this is the lowest that a search found in this cell. The orbitals with a U have less symmetry than the starting structure, and the atoms were free to follow."]}, "run_times": {"relaxation_and_ground_state": ["The learned potential PET-OMat, first guess at the structure, which DFT may not use (18 atoms): 9 s on 4 vCPUs (AMD EPYC).", "r²SCAN+U+rVV10 single point (18 atoms, 32 k-points, spin-polarised): 17 s on 16 vCPUs (AMD EPYC).", "r²SCAN+U+rVV10 search for the lowest filling of the orbitals, 2 runs (18 atoms, 9 k-points, spin-polarised, light settings): 10 to 11 min each on 4 vCPUs (Intel Xeon).", "r²SCAN+U+rVV10 search for the lowest filling of the orbitals (36 atoms, 4 k-points, spin-polarised, light settings): 19 s on 16 vCPUs (AMD EPYC).", "r²SCAN+U+rVV10 single point, 20 runs (spin-polarised): from 8 s (18 atoms, 32 k-points) to 58 s (36 atoms, 4 k-points, light settings) on 16 vCPUs, summing to 7.4 min.", "r²SCAN+U+rVV10 single point, 3 runs (18 atoms, 12 k-points, light settings): from 20 s to 42 s (spin-polarised) on 4 vCPUs (Intel Xeon), summing to 85 s.", "r²SCAN+U+rVV10 relaxation, 5 runs (18 atoms, spin-polarised): from 18 s (75 k-points, 2 steps) to 66 s (16 k-points, 9 steps) on 16 vCPUs, summing to 3.6 min.", "r²SCAN+U+rVV10 single point with band energies, 3 runs (36 atoms, 40 k-points, spin-polarised): from 80 s (bands at 10 k-points) to 3.2 min (bands at 57 k-points) on 16 vCPUs (Intel Xeon), summing to 6.4 min.", "Together these used 6.3 vCPU-hours."]}}